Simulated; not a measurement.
{"formula": "Mn3Ni7Ge2", "space_group": "I4/mmm", "property": "magnetocrystalline anisotropy and orbital moments", "method": {"name": "r²SCAN with spin–orbit coupling, in the projected form, by second variation, summed by tetrahedra", "program": "dft", "known_error": "On 20 ferromagnetic metals in our tests, given their measured structures and orders, it had the measured easy direction for 16 and the anisotropy constant within a factor of two for 10, but another order can reverse its sign. r²SCAN has no unique form for spins that can tilt. On 60 random magnets with small cells, in the DFT code but with smearing, older PAW data and coarser k-meshes, the spin–orbit part in its multicollinear form, which we trust less, differed from the projected form's by a median of 21%, and had the other sign for 6. In the projected form, second variation came within 10% of self-consistent runs for 56 of the 58 of those that had both."}, "notes": ["The anisotropy is for 0 K, and includes the dipolar energy. We haven't tested the orbital moments against measurements.", "An element's sites are numbered as they come in the structure.", "The remaining notes are on the crystal's structure and ground state.", "r²SCAN can give a metal moments that are too large, or that the real one lacks, and can choose the wrong order."], "values": {"anisotropy_constant_MJ_per_m3": -0.7, "anisotropy_energy_meV_per_magnetic_atom": -0.062, "easy_plane_at_right_angles_to": "c", "direction_is_clear_of_the_k_point_error": true, "field_that_turns_it_out_of_the_plane_T": 1.4, "spin_magnetisation_T": 1.27, "orbital_moments_μB": {"spins along c": {"Mn1": 0.017, "Mn2": 0.018, "Ni1": 0.052, "Ni2": 0.035, "Ni3": 0.037}, "spins along a": {"Mn1": 0.013, "Mn2": 0.016, "Ni1": 0.048, "Ni2": 0.023, "Ni3": 0.033}}}, "structure": {"cell": {"a": 3.73, "c": 20.341}, "sites": [["Mn", "2a", 0, 0, 0], ["Mn", "4e", 0, 0, 0.1649], ["Ni", "2b", 0, 0, 0.5], ["Ni", "4d", 0, 0.5, 0.25], ["Ni", "8g", 0, 0.5, 0.0835], ["Ge", "4e", 0, 0, 0.3337]], "relaxed_in": "r²SCAN", "starting_structure": "a calculated one from the Alexandria database"}, "ground_state": {"method": "r²SCAN", "program": "dft", "energy_above_hull_meV_per_atom": 25, "magnetic_order": "ferromagnetic"}, "notes_on_the_results": {"notes": ["Spin–orbit coupling is added to the collinear state by second variation. In r²SCAN the spin moments within atomic spheres are Mn1 3.73, Mn2 3.60, Ni1 0.80, Ni2 0.54, Ni3 0.70, Ge −0.04 μB. The magnetic atoms are taken to be those of Mn1, Mn2, Ni1, Ni2 and Ni3.", "The spins lie in the plane at right angles to c. Along c they cost 0.062 meV per magnetic atom more, so K = −0.70 MJ/m³, to within about 0.01 from the k-points and how they are summed.", "In meV per magnetic atom, the energy along a less that along c is made of −0.065 from spin–orbit coupling in second variation with smearing, −0.002 from removing the smearing and +0.006 from the dipolar fields between the atoms (without a sample's shape). Half the change in each element's spin–orbit energy is Mn −0.009, Ni −0.049, Ge −0.007. That splits what two elements cause together equally between them, and would add up to the first part if second order were exact.", "Orbital moments are means over a site's atoms, projected on orthogonalised (Löwdin) atomic orbitals, in second variation, and positive where parallel to the atom's spin.", "As a magnet it has no easy axis, and so no magnetic hardness.", "The dipolar part is summed over the spin density of the run without spin–orbit coupling. It leaves out each atom's field on itself, taking an atom to be all the points that lie nearest to it. With touching spheres as the atoms, it would be +0.005 meV per magnetic atom, in place of +0.006.", "In its projected form, r²SCAN sees the spin density only along the direction that is being tested, so a tilt of the spins away from that direction has no exchange field.", "The finest k-mesh has 2,304 points. The directions' energies are summed on it by tetrahedra, which have no smearing but converge more slowly with the k-mesh. The density, the spin and orbital moments and the elements' shares have a Gaussian smearing of 0.1 eV. The PAW data and the cutoff, of 528 eV, are the defaults of the DFT code."]}, "run_times": {"this_property": ["r²SCAN single point (12 atoms, 288 k-points, spin-polarised): 46 s on 4 vCPUs (Intel Xeon).", "NumPy and SciPy, dipolar sum over the spin density: 7 s on 4 vCPUs (Intel Xeon).", "r²SCAN single point with force-theorem magnetic anisotropy, continued from the converged state (12 atoms, 288 k-points, 2,304-point k-mesh for the non-self-consistent bands, spin-polarised): 7.8 min on 4 vCPUs (Intel Xeon).", "Together these used 35 vCPU-minutes."]}}